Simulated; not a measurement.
{"formula": "La6NiIn2", "space_group": "P-62m", "property": "orbital make-up of the electronic states", "method": {"name": "r²SCAN, with Löwdin's projections of the states", "program": "our DFT code", "known_error": "In our tests on 61 crystals, our DFT code and VASP agreed within 0.05 eV on a centre and 1 point on a share nine times in ten, but another choice of orbitals often changes a share by 10 to 60% of itself, and typically moves a centre by 0.1 eV, or by 0.3 for an early metal's d and 0.7 for a metal's p."}, "notes": ["Our DFT code projects the states on free atoms' orbitals, made orthogonal by Löwdin's method, and our own script averages over energy, so counts and shares are approximate.", "A shell's centre is the mean energy of the middle 80% of its filled states, over all its element's atoms, and its marks are the means around their 10% and 90% points. Its count includes its share of the bonds, so a formally empty shell has one too.", "Energies are from the Fermi level, and states are counted down to −12 eV, or −17 for La 5d, In 5s and In 5p. A shell may have gaps between its marks, so its centre is a mean and needn't be a level. Weight in a distant band can pull a mark far out, and the centre too.", "Densities of states are of both spins, and are converged to about 5%, except beside narrow peaks and in dips. Those at the Fermi level are averaged over about 0.1 eV, so beside a steep edge they take in its tail.", "The rest of the states lies in shells that aren't named, such as most elements' outer s, or in no orbital, as between the atoms. Most metals' empty p shells aren't projected on, so their neighbours' counts and shares take in part of that weight.", "The d shell of La is wide enough to take in part of the neighbours' states, so its weight in the filled states and at the Fermi level can be too high.", "The f shell of La is empty in the free atom, so its count is mixed in from other states, and its weight in the filled states and at the Fermi level depends much on the projection.", "These states are calculated without spin–orbit coupling, which would split In 5p.", "The remaining notes are on the crystal's structure and ground state.", "r²SCAN can give a metal moments that are too large, or that the real one lacks, and can choose the wrong order."], "caution": "The crystal's structure or ground state is in some doubt; see the notes after the results.", "structure": {"cell": {"a": 9.169, "c": 3.906}, "sites": [["La", "3f", 0.4058, 0, 0], ["La", "3g", 0.7691, 0, 0.5], ["Ni", "1a", 0, 0, 0], ["In", "2d", "1/3", "2/3", 0.5]], "relaxed_in": "r²SCAN", "starting_structure": "a calculated one from the Alexandria database"}, "values": {"filled_shells": {"La 5d": {"electrons_per_atom": 2.2, "centre_eV": -1.26, "lower_mark_eV": -3.5, "upper_mark_eV": -0.2}, "La 4f": {"electrons_per_atom": 0.1, "centre_eV": -0.97, "lower_mark_eV": -2.5, "upper_mark_eV": -0.1}, "Ni 3d": {"electrons_per_atom": 8.8, "centre_eV": -2.1, "lower_mark_eV": -2.4, "upper_mark_eV": -1.5}, "In 5s": {"electrons_per_atom": 1.2, "centre_eV": -5.23, "lower_mark_eV": -5.9, "upper_mark_eV": -3.7}, "In 5p": {"electrons_per_atom": 2.1, "centre_eV": -1.24, "lower_mark_eV": -2.5, "upper_mark_eV": -0.3}}, "states_at_the_fermi_level_per_eV_per_atom": 0.8, "mean_states_per_eV_per_atom_in_ranges_from_the_fermi_level": {"−1.5 to 0 eV": 1.01, "−0.3 to 0 eV": 0.96, "0 to 0.3 eV": 0.96, "0 to 1.5 eV": 1.28}, "shares_at_the_fermi_level_percent": {"La 5d": 67, "In 5p": 13, "La 4f": 7, "Ni 3d": 2, "In 5s": 1, "the rest": 10}, "states_at_the_fermi_level_per_eV_per_atom_of_its_element": {"La 5d": 0.8, "La 4f": 0.088, "Ni 3d": 0.14, "In 5s": 0.037, "In 5p": 0.45}}, "ground_state": {"method": "r²SCAN", "program": "our DFT code", "energy_above_hull_meV_per_atom": 36, "magnetic_order": "ferrimagnetic", "kind_of_order_is_decided_in_this_method": false}, "notes_on_the_results": {"notes": ["Within 1.5 eV of the Fermi level the density of states, per eV and atom and averaged over about 0.1 eV, is highest (1.74) at the upper end of that range. Within 1.5 eV of the Fermi level it is lowest (0.67) at −1.00 eV.", "The remaining notes are on the crystal's structure and ground state.", "The magnetic order is undecided, since the lowest states are too close to rank with confidence.", "In its magnetic order, a distortion shifts atoms by up to 0.04 Å, which is averaged out in the structure that is given."]}, "run_times": {"this_property": ["Our DFT code, r²SCAN single point with density of states (18 atoms, 108 k-points, 595-point k-mesh for the density of states, spin-polarised): 17 min on 16 vCPUs (AMD EPYC).", "Our DFT code, r²SCAN single point with density of states (18 atoms, 108 k-points, 595-point k-mesh for the density of states, spin-polarised): 9.8 min on 32 vCPUs (AMD EPYC).", "Our DFT code, r²SCAN single point with density of states, with its SCF unconverged (18 atoms, 108 k-points, 595-point k-mesh for the density of states, spin-polarised): 9.3 min on 16 vCPUs (AMD EPYC).", "Together these used 12 vCPU-hours."]}}